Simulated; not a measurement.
{"formula": "Zr2Co2Ga", "space_group": "C2/c", "property": "magnetic ordering temperature, exchange couplings and magnons", "method": {"name": "r²SCAN linear response, with a classical Monte Carlo", "program": "The DFT code and UppASD 6.0.2"}, "notes": ["The spins are turned slightly, with all the electrons free to relax, and the energy is mapped on E = −Σ J e·e over pairs of unit vectors, so a positive J favours parallel spins.", "The Curie–Weiss temperature is much rougher than an ordering temperature, and can have the wrong sign where couplings compete.", "A coupling's neighbours are the number of such pairs that an atom of its first site has, on average.", "The remaining notes are on the crystal's structure and ground state.", "r²SCAN puts the magnetic metals Cr, Fe and Co too low in energy beside many of their compounds, so one that has been made can seem unstable, most of all where that element is among its competing phases.", "r²SCAN can give a metal moments that are too large, or that the real one lacks, and can choose the wrong order."], "caution": "Some of these results are doubtful; see the notes after them.", "structure": {"cell": {"a": 8.872, "b": 5.014, "c": 7.438, "beta": 105.16}, "sites": [["Zr", "8f", 0.1453, 0.1609, 0.1447], ["Co", "8f", 0.1421, 0.354, 0.5057], ["Ga", "4e", 0, 0.6607, 0.25]], "relaxed_in": "r²SCAN", "starting_structure": "a calculated one from the Alexandria database"}, "values": {"neel_temperature_K": 144, "mean_field_temperature_K": 368, "curie_weiss_temperature_K": 208, "model_keeps_the_order": true, "magnon_bandwidth_meV": 632, "fastest_magnon_speed_km_per_s": 39, "mean_spins_with_what_they_induce_μB": {"Co": 0.55}, "chief_couplings": [{"pair": "Co–Co", "distance_Å": 2.2, "neighbours": 1, "spins": "parallel", "J_meV": 67.3}, {"pair": "Co–Co", "distance_Å": 2.9, "neighbours": 1, "spins": "parallel", "J_meV": 8.2}, {"pair": "Co–Co", "distance_Å": 3.98, "neighbours": 1, "spins": "opposed", "J_meV": -4.4}, {"pair": "Co–Co", "distance_Å": 4.0, "neighbours": 2, "spins": "opposed", "J_meV": -3.7}, {"pair": "Co–Co", "distance_Å": 4.42, "neighbours": 2, "spins": "opposed", "J_meV": -1.7}, {"pair": "Co–Co", "distance_Å": 4.42, "neighbours": 1, "spins": "parallel", "J_meV": 0.3}, {"pair": "Co–Co", "distance_Å": 5.1, "neighbours": 2, "spins": "opposed", "J_meV": -2.3}, {"pair": "Co–Co", "distance_Å": 5.1, "neighbours": 2, "spins": "parallel", "J_meV": -0.7}, {"pair": "Co–Co", "distance_Å": 5.1, "neighbours": 2, "spins": "parallel", "J_meV": -0.1}]}, "ground_state": {"method": "r²SCAN", "program": "dft", "energy_above_hull_meV_per_atom": 54, "magnetic_order": "antiferromagnetic"}, "notes_on_the_results": {"notes": ["In this calculation it is a metal. The moment on Zr (0.15 μB) counts as induced, and not as a spin. Induced moments are by Hirshfeld's partitioning.", "All of one atom's couplings add up to: Co +95.1 meV. In such a sum each counts as positive where it favours this order. The model fades them out between 12 and 24 Å, and each sum is of the faded ones, though the chief couplings are given whole. In the model, parallel spins lie 21 meV per spin above this order, with the structure held.", "In the model this order is stable against every small turn, so no spiral, canting or other order lies lower.", "Moments this small change their size as they turn, which the model leaves out, so the temperatures may be wrong by a factor of two or more.", "The magnons are from linear spin-wave theory without anisotropy. The higher magnons would be broadened by the electrons' spin flips. The model holds these small moments at a fixed size, so its magnons may be far off.", "The response is on a k-mesh of 588 points, with a smearing of 0.1 eV.", "A metal's distant couplings converge slowly. In our test on 142 metals of up to 16 atoms, by the force theorem, a k-mesh 1.5 times as fine, with the couplings faded out by 36 Å, changed the mean-field temperature by a median 1%. It changed those stiffnesses and magnon speeds that we would give as values by a median 3%, and one in ten by over 14%, and it reversed the order's stability against small turns in 9 of the metals."]}, "run_times": {"this_property": ["r²SCAN single point (10 atoms, 108 k-points, spin-polarised, light settings): 12 s on 16 vCPUs (Intel Xeon).", "r²SCAN single point with exchange couplings (10 atoms, 588 k-points, spin-polarised): 7.0 min on 16 vCPUs (Intel Xeon).", "UppASD, classical Heisenberg Monte Carlo temperature scan with the model's ground state and spin waves (4 spins and 2,890 couplings per cell, supercells of some thousands of spins): 6.4 min on 4 vCPUs (AMD EPYC).", "Together these used 2.3 vCPU-hours."]}}